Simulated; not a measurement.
{"formula": "ZnSnBi2", "space_group": "I-42d", "property": "surface energy and work function", "of": {"face": "(1 0 1)", "terminations": ["half a plane of Zn, with Bi at 0.72 Å beneath it as cut", "half a plane of Zn, with Bi at 0.56 Å beneath it as cut"]}, "method": {"name": "r²SCAN+rVV10 on a slab", "program": "dft", "known_error": "In our r²SCAN tests, work functions were 0.2 eV too low on average and up to 0.7 (37 faces of 16 crystals), and five elements' mean surface energies within 21% of measurement; compounds' are untested."}, "notes": ["The surface stress is rough: in our test on one face of a metal, it went from 0.8 to 1.9 N/m with the mesh and the thickness.", "The cut leaves half of one plane on each side, and a face that ends in a whole plane can have very different values.", "The cut breaks 6.4 Zn–Bi (2.71 Å) and 2.1 Sn–Bi (2.92 Å) bonds per nm², for the two new faces together.", "The slab's two sides differ, so its energy and stress are their means, and any pair of numbers is in the order of the terminations.", "The slab is bare and stoichiometric. A learned potential (PET-OMat) chose its cut and starting positions, from which r²SCAN+rVV10 relaxed it, with its middle held. A reconstruction may have been missed, and no other thickness was tried.", "The values leave out spin–orbit coupling."], "caution": "Some of these results are doubtful; see the notes after them.", "structure": {"cell": {"a": 6.465, "c": 13.042}, "sites": [["Zn", "4a", 0, 0, 0], ["Sn", "4b", 0, 0, 0.5], ["Bi", "8d", 0.2218, 0.25, 0.125]], "relaxed_in": "r²SCAN+rVV10", "starting_structure": "a calculated one from the Alexandria database", "slab": {"atoms": 48, "thickness_A": 17.4, "surface_cell": {"a": 7.96, "b": 12.13, "gamma": 102.9}}}, "values": {"mean_surface_energy_J_per_m2": 0.56, "work_function_eV": [3.99, 4.4], "mean_tensile_surface_stress_averaged_over_directions_N_per_m": 0.6, "outer_atoms_move_out_from_slab_middle_A": [{"Zn": -1.06}, {"Zn": -1.09}]}, "ground_state": {"method": "r²SCAN+rVV10", "program": "dft", "energy_above_hull_meV_per_atom": 76, "magnetic_order": "none"}, "notes_on_the_results": {"notes": ["Relaxing moves Zn atoms by up to 1.2 Å, so the values are of a face that has rearranged, and may no longer end as it was cut.", "Another cut of this face gives 0.57 J/m², as the mean of its two sides.", "Another cut of this face gives 0.57 J/m².", "The remaining notes are on the crystal's structure and ground state.", "The ground state's bands, in r²SCAN+rVV10, touch or overlap only slightly, and that functional can close a real gap.", "Spin–orbit coupling takes the ground state's density of states at the Fermi level from 0.05 to 0.12 per eV per atom."]}, "run_times": {"this_property": ["The learned potential PET-OMat, first guess at the structure, which DFT may not use (8 atoms): 8 s on 4 vCPUs (Intel Xeon).", "The learned potential PET-OMat, screening and relaxations of candidate slabs, 4 runs (at most 112 atoms): from 31 s (1 face) to 4.1 min (13 faces) on 16 vCPUs, summing to 6.7 min.", "r²SCAN+rVV10 relaxation in a fixed cell, 5 runs (cell with vacuum): from 66 s (16 atoms, 36 k-points, 6 steps) to 6.2 min (48 atoms, 18 k-points, 7 steps) on 16 vCPUs, summing to 12 min.", "r²SCAN+rVV10 relaxation in a fixed cell, 2 runs (cell with vacuum): 7 s (32 atoms, 16 k-points, 7 steps) and 8 s (48 atoms, 15 k-points, 6 steps) on one H100 GPU.", "r²SCAN+rVV10 single point, 3 runs: from 48 s (8 atoms, 735 k-points) to 3.6 min (24 atoms, 49 k-points, cell with vacuum) on 4 vCPUs, summing to 7.5 min.", "r²SCAN+rVV10 single point, 11 runs: from 31 s (16 atoms, 360 k-points) to 3.5 min (48 atoms, 35 k-points, cell with vacuum) on 16 vCPUs, summing to 20 min.", "r²SCAN+rVV10 single point with band energies, 2 runs (32 atoms, bands at 14 k-points, cell with vacuum): 1.9 min (45 k-points) and 3.0 min (36 k-points) on 16 vCPUs (Intel Xeon).", "Together these used 12 vCPU-hours and 16 s of an H100.", "These runs were for 7 cuts of its faces together."]}}